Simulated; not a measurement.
{"material": "amorphous Sb₁₆Si₈Te₅₄.₇S₂₁.₃", "family": "chalcogenide glasses", "design": {"Ge": 0, "As": 0, "Sb": 16, "Si": 8, "Ga": 0, "chalcogens": {"Te": 72, "S": 28}}, "nominal_atomic_percent": {"Sb": 16, "Si": 8, "Te": 54.72, "S": 21.28}, "method": "One small cell of this glass, which a learned potential quenched from the melt. r²SCAN-D3 in the DFT code relaxed the atoms without spin, in a cell whose volume the potential had set, and HSE06 was run on the result. A gap lies between a cell's highest filled and lowest empty levels at Γ. The gap without tail states leaves about four orbitals per hundred atoms out of each band. The formation energy is from the elements' crystals, with no correction. The quench is many orders of magnitude faster than any real melt's, and the glass has no hydrogen or pores, so a deposited film may be denser or lighter. This composition may crystallise or unmix when it is really melted. In tests r²SCAN-D3 lowered the potential's resting cells by 20 to 75 meV/atom, so the potential's structures are approximate. No glass with Sb and without Ge was compared with measurements. In such selenides this potential has given Sb four Se at 2.72 Å, where measured Ge–Ga–Sb–Se glasses have three at 2.58 Å, so this network may be its artefact.", "check_against_measurements": "None of these values has been checked against measurements.", "atoms_in_the_cell": {"S": 17, "Sb": 12, "Si": 6, "Te": 43}, "shows_crystalline_order": false, "formation_energy_ev_per_atom": -0.135, "r2scan_gap_ev": 0.217, "r2scan_gap_without_tail_states_ev": 1.167, "hse06_gap_ev": 0.322, "hse06_gap_without_tail_states_ev": 1.508, "relaxation": {"converged": true, "steps": 11, "energy_change_ev": -2.553, "largest_force_left_ev_per_angstrom": 0.05}, "structure_from_the_learned_potential": {"cubic_cell_side_angstrom": 13.737, "positions_angstrom": {"S": [[0.452, 3.458, 6.135], [4.114, 0.052, 4.152], [3.867, 2.781, 6.641], [7.619, 0.06, 4.12], [5.455, 13.404, 7.082], [6.88, 5.75, 7.44], [6.116, 10.841, 4.716], [10.209, 4.691, 6.371], [4.148, 12.029, 0.441], [1.256, 2.735, 9.276], [2.759, 6.08, 13.41], [8.831, 3.286, 3.456], [8.925, 4.472, 9.706], [1.867, 0.229, 6.889], [3.127, 8.824, 1.917], [5.407, 8.56, 13.247], [7.939, 2.404, 6.855]], "Sb": [[1.873, 6.617, 5.047], [6.561, 2.242, 3.579], [13.002, 3.793, 8.295], [13.136, 12.934, 9.039], [7.017, 6.038, 9.882], [13.197, 3.872, 1.703], [4.817, 4.767, 0.206], [1.812, 11.353, 0.459], [10.621, 11.663, 5.396], [7.232, 9.974, 6.906], [11.466, 9.67, 1.26], [5.27, 10.081, 1.473]], "Si": [[3.826, 0.691, 6.18], [3.376, 8.099, 13.644], [1.868, 2.339, 7.268], [5.913, 12.914, 5.027], [8.487, 4.342, 7.624], [9.5, 2.871, 5.435]], "Te": [[4.29, 8.353, 8.86], [1.875, 2.952, 2.96], [10.179, 3.875, 13.459], [3.186, 5.987, 7.765], [12.315, 8.971, 10.463], [4.511, 11.567, 10.455], [6.178, 1.589, 10.68], [11.897, 2.511, 11.659], [8.941, 0.587, 0.385], [8.863, 12.193, 7.545], [11.958, 12.653, 13.345], [10.556, 8.159, 8.389], [13.211, 10.622, 3.291], [1.756, 9.335, 12.157], [0.319, 6.632, 2.04], [0.545, 6.589, 8.875], [3.619, 0.381, 11.08], [11.136, 1.124, 8.198], [11.386, 1.155, 5.167], [13.168, 7.292, 6.398], [4.867, 4.104, 10.813], [3.191, 2.374, 0.567], [9.032, 10.508, 2.402], [8.274, 5.913, 1.532], [8.675, 7.651, 13.1], [11.1, 11.56, 10.6], [8.286, 8.925, 9.802], [7.183, 12.35, 10.603], [0.475, 3.752, 12.792], [11.937, 0.532, 2.174], [11.662, 7.443, 3.123], [9.596, 0.778, 10.742], [0.613, 13.244, 3.092], [8.105, 11.66, 13.669], [9.442, 8.926, 5.374], [6.358, 1.623, 0.795], [0.826, 13.35, 12.403], [4.61, 5.291, 3.225], [2.444, 10.084, 7.68], [12.952, 11.16, 6.899], [2.729, 9.309, 5.049], [6.568, 7.236, 3.368], [11.05, 6.383, 12.47]]}}, "structure_relaxed_by_dft": {"cubic_cell_side_angstrom": 13.737, "positions_angstrom": {"S": [[0.196, 3.173, 6.313], [4.004, 0.03, 4.163], [3.658, 2.623, 6.718], [7.494, 0.099, 4.049], [5.438, 13.279, 7.005], [6.695, 5.746, 7.342], [6.023, 10.833, 4.465], [10.056, 4.611, 6.419], [4.34, 12.414, 0.439], [1.11, 2.458, 9.408], [2.978, 6.497, 12.784], [8.723, 3.324, 3.518], [8.702, 4.442, 9.677], [1.814, 13.732, 6.981], [3.321, 9.086, 1.554], [5.484, 9.013, 12.758], [7.729, 2.396, 6.864]], "Sb": [[1.914, 6.288, 5.024], [6.462, 2.298, 3.56], [12.82, 3.584, 8.532], [13.001, 12.6, 9.243], [6.875, 6.139, 9.809], [13.405, 4.052, 2.082], [4.851, 5.029, 13.667], [1.986, 11.665, 0.516], [10.709, 11.362, 5.386], [7.244, 9.754, 6.633], [11.823, 9.737, 1.366], [5.493, 10.362, 1.167]], "Si": [[3.735, 0.533, 6.234], [3.474, 8.488, 13.241], [1.674, 2.1, 7.379], [5.833, 12.861, 4.919], [8.271, 4.339, 7.61], [9.334, 2.794, 5.486]], "Te": [[4.133, 8.137, 9.234], [2.128, 2.826, 2.756], [9.676, 3.919, 13.304], [3.076, 5.817, 8.14], [12.339, 8.809, 10.683], [4.623, 11.595, 10.44], [6.448, 1.39, 10.72], [11.884, 2.728, 12.004], [9.005, 0.861, 0.521], [8.712, 12.064, 7.267], [12.236, 12.82, 13.655], [10.773, 7.945, 8.52], [13.469, 10.532, 3.542], [1.798, 9.9, 11.987], [0.744, 6.755, 2.393], [0.411, 6.417, 8.666], [3.811, 0.524, 10.542], [11.074, 0.872, 8.482], [11.074, 0.984, 5.35], [13.077, 7.099, 6.053], [4.624, 3.767, 10.957], [3.222, 2.761, 0.166], [9.248, 10.49, 2.344], [8.338, 6.377, 1.657], [8.375, 7.598, 12.822], [11.119, 11.291, 10.924], [8.331, 8.668, 9.542], [7.276, 12.331, 10.483], [0.025, 4.553, 13.078], [12.057, 0.667, 2.317], [11.738, 7.295, 3.019], [9.754, 0.658, 11.009], [0.571, 13.247, 3.332], [8.517, 11.779, 13.722], [9.533, 8.647, 5.372], [6.405, 1.879, 0.727], [0.915, 0.082, 12.716], [4.345, 5.453, 3.029], [2.702, 9.785, 7.478], [12.972, 10.88, 7.09], [3.305, 8.785, 5.055], [6.35, 7.396, 3.225], [10.933, 6.47, 12.822]]}}, "run_times": ["a learned potential's quench at 0.5 K/ps in LAMMPS, 4 melts to a run, 4 runs (399 to 400 atoms): 7,225 to 7,581 s each on 4 vCPUs (AMD EPYC).", "a learned potential's quench of 6 small cells in LAMMPS (78 atoms): 310 s on 4 vCPUs (AMD EPYC).", "r²SCAN-D3 relaxation, 6 runs (78 to 83 atoms): 140 to 491 s each on 16 vCPUs (AMD EPYC, Intel Xeon).", "r²SCAN-D3 single point, 6 runs (78 to 83 atoms): 10 to 14 s each on 16 vCPUs (AMD EPYC, Intel Xeon).", "HSE06 single point, 6 runs (78 to 83 atoms): 26 to 106 s each on 16 vCPUs (AMD EPYC)."]}